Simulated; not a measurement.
{"material": "amorphous P₀.₇Y₀.₃O₁.₆N₀.₄ on GaN", "family": "amorphous insulators on GaN and silicon carbide", "design": {"channel": "GaN", "host": "P", "guest": "Y", "share": 0.3, "nitrogen": 0.2}, "what": "one cell of amorphous P₀.₇Y₀.₃O₁.₆N₀.₄", "formula": "Y11N15O59P26", "method": "Quenched from the melt with the learned potential PET-MAD, which also gave the vibrations, and relaxed with its cell in r²SCAN (our DFT code). The gap with vibrations is from one snapshot, so its difference from the gap at rest is noisy. A gap is at Γ. It passes over one filled level for every 20 anions, and up to as many empty ones that are spread over fewer than ten atoms. The optical permittivity is from r²SCAN in VASP.", "check_against_measurements": {"summary": "Barriers for holes were compared with 18 photoemission values from three groups, mostly of simple oxides on GaN. A change of insulator within one group's values was 0.63 eV off, against 1.03 eV for predicting no change, but among the metal oxides alone it was hardly better than predicting no change. Barriers for electrons failed the same check (1.6 eV off, no better than no change), and oxynitrides, the interface's own dipole and the other properties are unchecked.", "properties": {"barrier for holes": {"bar": "missed, with an error in a change of 0.63 eV, where 0.5 was allowed and predicting no change gives 1.03", "least_change_taken_as_resolved": "0.65 eV"}}, "failed": {"barrier for electrons": "an error in a change of 1.63 eV, against a bar of 0.50 and 1.60 for predicting no change"}}, "known_limit": "Against 12 measured cases on GaN and SiC, ten of this method's conduction edges were within about 0.8 eV, as often high as low. MgO's was about 3 eV too low, and that of an oxide of Al and Ti 1.5 eV too high. So a change in the barrier for electrons between insulators was no better than predicting none.", "caveats": ["By our own rule, a cell is partly crystallised if its cations' strongest Bragg peak is over half a perfect crystal's. Glassy ones have 0.15 to 0.4 of it, and some lie between.", "The hybrid's gaps of these glasses can miss those of real films by about 2 eV either way. Silica's is 9.9 eV against a measured 8.9 (Afanas'ev and Stesmans, 2000), and MgO's barriers on GaN are 2.3 eV for holes and 0.1 for electrons, against a measured 1.2 and 2.8 (Supardan and colleagues, 2019)."], "quench_ps": 14.1, "partly_crystallised": false, "density_g_cm3": 3.003, "optical_permittivity_zz": 2.715, "gap_ev": {"r2scan": 4.878, "hse06": 5.987, "dielectric_dependent_pbe0": 7.921, "dielectric_dependent_pbe0_with_vibrations": 7.563}, "cations": {"P": {"anions_around": 3.962, "median_bond_angstrom": 1.578}, "Y": {"anions_around": 6.636, "median_bond_angstrom": 2.305}}, "largest_force_left_ev_angstrom": 0.035, "structure_from_learned_potential": {"lattice_angstrom": [[11.78, 0.0, 0.0], [0.0, 11.78, 0.0], [0.0, 0.0, 11.78]], "sites_fractional": [["O", 0.3735, 0.0628, 0.1562], ["O", 0.8596, 0.8191, 0.7199], ["O", 0.8263, 0.6916, 0.1722], ["O", 0.3588, 0.7225, 0.6559], ["P", 0.0683, 0.8849, 0.5025], ["P", 0.8548, 0.9941, 0.4082], ["P", 0.8807, 0.5809, 0.2275], ["P", 0.8139, 0.6269, 0.0462], ["O", 0.3013, 0.6281, 0.1827], ["O", 0.1035, 0.7649, 0.4855], ["N", 0.1614, 0.981, 0.4855], ["P", 0.826, 0.3123, 0.7121], ["O", 0.5793, 0.9173, 0.5029], ["O", 0.8858, 0.6822, 0.9583], ["O", 0.9514, 0.6287, 0.736], ["Y", 0.5976, 0.6344, 0.8706], ["P", 0.7372, 0.1496, 0.5394], ["O", 0.2073, 0.6474, 0.7889], ["O", 0.7903, 0.5037, 0.2813], ["P", 0.7845, 0.9863, 0.9953], ["O", 0.1071, 0.6814, 0.0997], ["P", 0.8402, 0.6907, 0.6878], ["O", 0.4201, 0.9588, 0.7183], ["P", 0.3264, 0.6949, 0.7762], ["O", 0.9925, 0.1609, 0.9657], ["O", 0.4626, 0.6555, 0.4204], ["P", 0.1952, 0.5903, 0.1248], ["O", 0.5191, 0.2841, 0.1516], ["O", 0.7105, 0.3581, 0.9821], ["N", 0.0409, 0.4163, 0.3945], ["O", 0.0165, 0.4724, 0.8503], ["O", 0.1842, 0.1721, 0.7222], ["N", 0.559, 0.8275, 0.8503], ["P", 0.0875, 0.5238, 0.3278], ["O", 0.7892, 0.2646, 0.5886], ["O", 0.0157, 0.9146, 0.615], ["N", 0.9522, 0.0216, 0.7911], ["O", 0.0471, 0.2161, 0.4775], ["O", 0.2157, 0.5312, 0.0089], ["P", 0.2678, 0.9873, 0.1494], ["Y", 0.6495, 0.4319, 0.1472], ["Y", 0.8407, 0.5068, 0.4682], ["O", 0.552, 0.4368, 0.8574], ["O", 0.7355, 0.6471, 0.7451], ["O", 0.5634, 0.8725, 0.2929], ["O", 0.7475, 0.2556, 0.2128], ["O", 0.4644, 0.469, 0.082], ["N", 0.45, 0.972, 0.9436], ["Y", 0.4279, 0.7613, 0.2164], ["N", 0.8632, 0.0835, 0.3049], ["Y", 0.4371, 0.156, 0.0145], ["P", 0.5834, 0.6193, 0.389], ["O", 0.1843, 0.0304, 0.0574], ["O", 0.8748, 0.9915, 0.0847], ["N", 0.8774, 0.4315, 0.6708], ["O", 0.0276, 0.8257, 0.8548], ["O", 0.3295, 0.3122, 0.0679], ["Y", 0.2865, 0.6929, 0.4844], ["P", 0.0189, 0.2862, 0.3741], ["O", 0.1306, 0.4956, 0.202], ["Y", 0.0686, 0.6517, 0.92], ["P", 0.6289, 0.8618, 0.4004], ["P", 0.2925, 0.2401, 0.7415], ["O", 0.8764, 0.2922, 0.3773], ["N", 0.9093, 0.2281, 0.7706], ["O", 0.8995, 0.5261, 0.1044], ["Y", 0.0479, 0.0994, 0.6251], ["O", 0.3814, 0.2087, 0.6537], ["N", 0.0858, 0.4889, 0.6379], ["N", 0.2616, 0.3785, 0.7413], ["P", 0.9171, 0.1313, 0.8676], ["P", 0.4403, 0.8982, 0.8285], ["O", 0.3334, 0.8117, 0.8445], ["O", 0.7006, 0.189, 0.4136], ["P", 0.6315, 0.3354, 0.8846], ["O", 0.9606, 0.9149, 0.4092], ["O", 0.7079, 0.3282, 0.769], ["O", 0.3512, 0.0531, 0.4213], ["P", 0.9855, 0.4928, 0.7288], ["P", 0.4136, 0.3666, 0.1561], ["O", 0.4086, 0.6113, 0.8361], ["P", 0.9266, 0.8914, 0.8175], ["P", 0.2552, 0.9736, 0.3828], ["P", 0.2132, 0.4617, 0.6511], ["O", 0.3363, 0.2341, 0.8643], ["O", 0.8232, 0.8911, 0.905], ["N", 0.1911, 0.0026, 0.2652], ["O", 0.8447, 0.67, 0.562], ["P", 0.5576, 0.8877, 0.9815], ["O", 0.6599, 0.7322, 0.4202], ["N", 0.6927, 0.5868, 0.0247], ["Y", 0.3538, 0.4321, 0.9208], ["N", 0.6599, 0.9632, 0.0275], ["N", 0.8363, 0.0581, 0.5284], ["O", 0.5828, 0.6001, 0.2613], ["O", 0.183, 0.5818, 0.3852], ["P", 0.7964, 0.2017, 0.3145], ["O", 0.3099, 0.8506, 0.3773], ["O", 0.6322, 0.1249, 0.6037], ["O", 0.7933, 0.1011, 0.9195], ["O", 0.0482, 0.2378, 0.2596], ["Y", 0.4579, 0.0574, 0.5692], ["O", 0.5312, 0.7892, 0.0615], ["O", 0.3713, 0.3957, 0.2695], ["Y", 0.0325, 0.0859, 0.1466], ["O", 0.7556, 0.909, 0.3809], ["O", 0.6475, 0.5304, 0.4578], ["O", 0.294, 0.5153, 0.5724], ["O", 0.3038, 0.8644, 0.1311], ["O", 0.5676, 0.226, 0.8933], ["N", 0.9744, 0.6048, 0.3175]]}, "structure_after_r2scan": {"lattice_angstrom": [[11.652, 0.312, -0.201], [0.312, 11.716, -0.078], [-0.201, -0.078, 11.911]], "sites_fractional": [["O", 0.3676, 0.0656, 0.1529], ["O", 0.8599, 0.8241, 0.7169], ["O", 0.8227, 0.6935, 0.1701], ["O", 0.3549, 0.7115, 0.659], ["P", 0.0715, 0.8803, 0.5053], ["P", 0.8527, 0.9937, 0.409], ["P", 0.8859, 0.5834, 0.2258], ["P", 0.811, 0.6277, 0.0446], ["O", 0.3035, 0.6274, 0.1854], ["O", 0.1111, 0.7582, 0.4907], ["N", 0.1578, 0.9762, 0.4806], ["P", 0.8195, 0.3137, 0.7114], ["O", 0.5881, 0.9141, 0.5101], ["O", 0.8797, 0.6834, 0.96], ["O", 0.9449, 0.6263, 0.745], ["Y", 0.5994, 0.6286, 0.8579], ["P", 0.7319, 0.159, 0.5313], ["O", 0.2009, 0.644, 0.7873], ["O", 0.8018, 0.5066, 0.2802], ["P", 0.774, 0.9964, 0.9866], ["O", 0.1028, 0.6803, 0.1011], ["P", 0.8386, 0.6957, 0.6845], ["O", 0.4105, 0.9507, 0.7137], ["P", 0.3187, 0.6913, 0.7767], ["O", 0.9839, 0.1623, 0.9685], ["O", 0.4767, 0.6558, 0.4272], ["P", 0.1974, 0.589, 0.1264], ["O", 0.5359, 0.2814, 0.153], ["O", 0.7168, 0.3528, 0.9781], ["N", 0.0498, 0.416, 0.3885], ["O", 0.021, 0.4662, 0.8512], ["O", 0.1775, 0.1722, 0.7302], ["N", 0.5481, 0.8212, 0.8555], ["P", 0.0975, 0.5206, 0.3235], ["O", 0.7835, 0.2699, 0.5872], ["O", 0.0252, 0.9129, 0.6184], ["N", 0.9501, 0.0195, 0.7938], ["O", 0.0608, 0.2201, 0.4859], ["O", 0.2191, 0.5312, 0.0104], ["P", 0.2648, 0.9894, 0.1482], ["Y", 0.6607, 0.4321, 0.1428], ["Y", 0.8617, 0.5076, 0.466], ["O", 0.5494, 0.4377, 0.8581], ["O", 0.7291, 0.6607, 0.7324], ["O", 0.552, 0.8768, 0.3015], ["O", 0.7657, 0.2629, 0.2117], ["O", 0.4724, 0.4685, 0.0842], ["N", 0.4332, 0.9733, 0.9381], ["Y", 0.4317, 0.7592, 0.2144], ["N", 0.8691, 0.0831, 0.31], ["Y", 0.4472, 0.1516, 0.0201], ["P", 0.5967, 0.62, 0.389], ["O", 0.1737, 0.0298, 0.0584], ["O", 0.8623, 0.0, 0.0805], ["N", 0.8671, 0.4334, 0.6777], ["O", 0.0229, 0.821, 0.8625], ["O", 0.3408, 0.3144, 0.0709], ["Y", 0.2953, 0.6843, 0.4823], ["P", 0.029, 0.2842, 0.3795], ["O", 0.1386, 0.4915, 0.1987], ["Y", 0.0654, 0.6465, 0.9217], ["P", 0.63, 0.8639, 0.4022], ["P", 0.2867, 0.2366, 0.7498], ["O", 0.8843, 0.2939, 0.3868], ["N", 0.9072, 0.2267, 0.769], ["O", 0.9019, 0.5255, 0.1037], ["Y", 0.0448, 0.0985, 0.6292], ["O", 0.3742, 0.1998, 0.6633], ["N", 0.0724, 0.4825, 0.6362], ["N", 0.258, 0.3775, 0.7448], ["P", 0.9127, 0.1322, 0.8669], ["P", 0.4266, 0.8953, 0.8265], ["O", 0.3194, 0.8131, 0.8381], ["O", 0.7031, 0.2033, 0.4055], ["P", 0.6315, 0.3325, 0.8837], ["O", 0.9549, 0.9036, 0.4171], ["O", 0.7003, 0.3243, 0.7663], ["O", 0.3488, 0.0433, 0.4247], ["P", 0.9798, 0.4885, 0.7329], ["P", 0.4274, 0.3672, 0.158], ["O", 0.4055, 0.6114, 0.8429], ["P", 0.922, 0.892, 0.8197], ["P", 0.2526, 0.9671, 0.3819], ["P", 0.2048, 0.4595, 0.6535], ["O", 0.3335, 0.2309, 0.8716], ["O", 0.815, 0.8966, 0.9004], ["N", 0.1911, 0.0025, 0.2634], ["O", 0.8532, 0.6724, 0.5617], ["P", 0.5491, 0.8924, 0.9797], ["O", 0.6721, 0.7335, 0.4139], ["N", 0.6906, 0.587, 0.0189], ["Y", 0.3581, 0.4286, 0.9222], ["N", 0.6453, 0.9828, 0.0109], ["N", 0.8327, 0.0616, 0.5268], ["O", 0.5878, 0.6009, 0.2624], ["O", 0.196, 0.5728, 0.3813], ["P", 0.8056, 0.2074, 0.3174], ["O", 0.3086, 0.8414, 0.3744], ["O", 0.6219, 0.1396, 0.5842], ["O", 0.7854, 0.108, 0.91], ["O", 0.0518, 0.2301, 0.2671], ["Y", 0.4555, 0.0535, 0.5728], ["O", 0.538, 0.8062, 0.0713], ["O", 0.3891, 0.3991, 0.2704], ["Y", 0.0239, 0.0864, 0.1462], ["O", 0.749, 0.919, 0.373], ["O", 0.6678, 0.5305, 0.4558], ["O", 0.2825, 0.5122, 0.5777], ["O", 0.3059, 0.8653, 0.1279], ["O", 0.5649, 0.2282, 0.8936], ["N", 0.9844, 0.6094, 0.3126]]}, "run_times": ["r²SCAN and HSE06 on the channel's crystal in our DFT code (4 atoms): 11 s on 16 vCPUs (Intel Xeon).", "melt, quench and vibrations of the glass with PET-MAD, 6 runs (111 atoms): 2,135 to 3,174 s each on 4 vCPUs (AMD EPYC).", "r²SCAN relaxation of the glass in our DFT code, 4 runs (111 atoms): 310 to 670 s each on 16 vCPUs (AMD EPYC, Intel Xeon).", "levels of the glass in our DFT code, once with HSE06 and twice with dielectric-dependent PBE0, 4 runs (111 atoms): 219 to 534 s each on 16 vCPUs (AMD EPYC, Intel Xeon).", "r²SCAN relaxation of the glass in our DFT code, with no result, 2 runs: 648 to 773 s each on 16 vCPUs (AMD EPYC).", "melt and quench of the insulator on the channel with PET-MAD, 10 runs (296 atoms): 713 to 2,652 s each on 16 vCPUs (AMD EPYC, Intel Xeon).", "r²SCAN relaxation of the stack in our DFT code, 10 runs (386 atoms): 620 to 1,582 s each on 16 vCPUs (AMD EPYC, Intel Xeon)."]}